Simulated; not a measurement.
{"formula": "LaTeCl", "space_group": "Pnma", "property": "refractive index and optical absorption", "method": {"name": "r²SCAN+rVV10 by independent particles, moved to HSE06's gap, without excitons, local fields, phonons or spin–orbit coupling", "program": "dft", "known_error": "In our tests on 54 crystals with direct gaps over 1.2 eV, it missed the refractive index measured below the gap by 3% on average, while Abbe numbers were about a quarter too high, and absorption near the edge was often only half the measured."}, "notes": ["If p, d or f levels of Te form a band edge, spin–orbit coupling mixes them, which can brighten a weak or forbidden transition, though not one that parity forbids, and can shrink the spread between polarisations. r²SCAN+rVV10 misplaces the f levels of La, so the transitions from or to them are unreliable.", "The onsets share the error of HSE06's gap. In our tests on 150 semiconductors to which it gave 1 to 4 eV, HSE06 missed the measured gap by 0.3 eV on average, and was up to about 1 eV too narrow in ionic ones.", "The remaining notes are on the crystal's structure and ground state.", "The gap in r²SCAN+rVV10 is typically 20 to 30% too narrow, by our tests.", "With spin–orbit coupling a gap in r²SCAN+rVV10 is usually too narrow, so it needn't be nearer the real one than the gap without."], "caution": "Some of these results are doubtful; see the notes after them.", "structure": {"cell": {"a": 7.963, "b": 4.523, "c": 9.409}, "sites": [["La", "4c", 0.2379, 0.25, 0.1311], ["Te", "4c", 0.4621, 0.25, 0.8311], ["Cl", "4c", 0.3649, 0.25, 0.4404]], "relaxed_in": "r²SCAN+rVV10", "starting_structure": "a calculated one from the Materials Project"}, "values": {"refractive_index_at_long_wavelengths": 2.69, "electronic_permittivity": 7.24, "refractive_index_at_589_nm": 3.01, "refractive_index_at_589_nm_by_polarisation": {"along a": 3.08, "along b": 3.08, "along c": 2.87}, "birefringence_at_long_wavelengths": 0.117, "birefringence_at_589_nm": 0.215, "abbe_number": null, "onset_of_direct_absorption_at_1_per_μm_eV": 2.38, "onset_above_band_gap_eV": 0.84, "onset_of_direct_absorption_at_10_per_μm_eV": 2.8, "direct_absorption_at_589_nm_per_μm": 0.18, "efficiency_of_an_ideal_solar_cell_0.5_μm_thick_by_direct_absorption_percent": 10.9}, "ground_state": {"method": "r²SCAN+rVV10", "program": "dft", "energy_above_hull_meV_per_atom": 0, "magnetic_order": "none"}, "notes_on_the_results": {"notes": ["Every transition is moved up by 0.36 eV, which makes the least direct gap 1.54 eV, as in HSE06. That is also its band gap.", "The transition across r²SCAN+rVV10's least direct gap, at Γ, is forbidden or nearly so: its Kane energy 2|p|²/m is under 0.01 eV. The first transition at that point whose mean Kane energy is 1 eV or more lies 1.26 eV higher.", "Direct absorption that is under 1 per μm, but can still matter in a thick piece, begins at the least direct gap of 1.54 eV.", "Some polarisation reaches 1 per μm at 2.26 eV, and at 2.74 eV all of them do, a spread of 0.49 eV. By axis, it is first reached at 2.26 eV along a, 2.42 eV along b and 2.74 eV along c.", "Up to 9 eV, the mean ε₂, smoothed, has peaks of 10 at 4.8 eV and 10 at 5.4 eV.", "Light of 589 nm lies above the direct gap, so the index there is the real part of a complex one, which we haven't tested and which can change fast with the wavelength. The mean index rises by 0.3744 from 656 to 486 nm, for an Abbe number of 5.4, which doesn't count, since the crystal absorbs at or near those wavelengths.", "Sunlight (AM1.5G) offers 27.6 mA/cm² above the band gap of 1.54 eV, of which a film 500 nm thick on a mirror, with no reflection at its front, absorbs 9.8. With only the radiative loss of a perfect absorber with that gap, a film's efficiency would be 10.9%.", "Spin–orbit coupling, which is left out, narrows the least direct gap by 0.21 eV, and may move the onsets by as much. The absorption at 589 nm could then be much stronger."]}, "run_times": {"this_property": ["HSE06 single point with band energies (12 atoms, 54 k-points, bands at 3 k-points): 47 s on 16 vCPUs (AMD EPYC).", "r²SCAN+rVV10 single point with independent-particle optics, 2 runs (12 atoms, 54 k-points): 28 s (1 k-point for the optics, 67 empty bands) and 9.0 min (109 empty bands) on 4 vCPUs (AMD EPYC).", "Together these used 51 vCPU-minutes."]}}